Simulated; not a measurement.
{"formula": "Li4Cr3Sn2V3O16", "space_group": "P1", "property": "band gap", "method": {"name": "HSE06, without phonons or spin–orbit coupling, but for the values that name the coupling", "program": "dft", "known_error": "In our tests on 44 magnetic insulators of 3d metals, HSE06 missed the measured gap, mostly an edge of absorption, by 0.7 eV on average, and was usually too wide."}, "notes": ["Whether the gap is direct is judged in the zone of the magnetic cell, which is twice as large as the crystal's primitive cell and folds its bands.", "HSE06 can hold up moments and open a false gap in a compound that is really a metal, as many with one d electron or a mixed valence are.", "That is with the moments along c, and is only an estimate, since a magnet's band edges may be other states in the two methods.", "The remaining notes are on the crystal's structure and ground state.", "r²SCAN+U can choose the wrong magnetic order, or give one to a crystal that really has none."], "values": {"band_gap_eV": 2.12, "gap_type": "indirect, but nearly direct", "least_direct_gap_eV": 2.14, "band_gap_with_spin_orbit_eV": 2.11, "sizes_of_the_largest_moments_within_atomic_spheres_μB": {"Cr": 2.45, "V": 1.47}}, "structure": {"cell": {"a": 5.83, "b": 5.876, "c": 9.65, "alpha": 89.8, "beta": 89.55, "gamma": 60.12}, "sites": [["Li", "1a", 0, 0, 0], ["Li", "1a", -0.0008, 1.0006, 0.502], ["Li", "1a", 0.343, 0.3315, 0.1004], ["Li", "1a", 0.6751, 0.6682, 0.5983], ["Cr", "1a", 0.1732, 0.1698, 0.7806], ["Cr", "1a", 0.3433, 0.8297, 0.2815], ["Cr", "1a", 0.8337, 0.34, 0.281], ["Sn", "1a", 0.3321, 0.3339, 0.5013], ["Sn", "1a", 0.6693, 0.6631, 0.003], ["V", "1a", 0.1761, 0.656, 0.783], ["V", "1a", 0.6565, 0.1766, 0.7753], ["V", "1a", 0.8326, 0.829, 0.2752], ["O", "1a", 0.0388, 0.4809, 0.6575], ["O", "1a", 0.1619, 0.6809, 0.396], ["O", "1a", 0.1616, 0.1586, 0.395], ["O", "1a", 0.3254, 0.8348, 0.8921], ["O", "1a", 0.3628, 0.3109, 0.8914], ["O", "1a", 0.4909, 0.0348, 0.6549], ["O", "1a", 0.4934, 0.4804, 0.6539], ["O", "1a", 0.5205, 0.5181, 0.1581], ["O", "1a", 0.5256, 0.9652, 0.1563], ["O", "1a", 0.6818, 0.6769, 0.3863], ["O", "1a", 0.6811, 0.1603, 0.3934], ["O", "1a", 0.8438, 0.3183, 0.8967], ["O", "1a", 0.8465, 0.8321, 0.8925], ["O", "1a", 0.9729, 0.521, 0.1569], ["O", "1a", 0.9898, 0.0099, 0.6884], ["O", "1a", 0.9981, 0.9934, 0.1869]], "relaxed_in": "r²SCAN+U (U = 1 eV on Cr and 1 eV on V)", "starting_structure": "a calculated one from the Materials Project"}, "ground_state": {"method": "r²SCAN+U", "program": "dft", "energy_above_hull_meV_per_atom": 10, "band_gap_eV": 0.89, "band_gap_with_spin_orbit_eV": 0.88, "magnetic_order": "antiferromagnetic"}, "notes_on_the_results": {"notes": ["The gap with spin–orbit coupling is HSE06's, less the 0.01 eV that the coupling takes from the gap in r²SCAN+U on this structure."]}, "run_times": {"this_property": ["HSE06 single point with band energies (56 atoms, 12 k-points, bands at 4 k-points, spin-polarised): 2.5 min on 32 vCPUs (AMD EPYC)."]}}